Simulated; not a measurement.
{"material": "amorphous SiO₂/largely crystalline HfO₂ with an oxide layer of 50% Dy and 50% Sn", "family": "dipole layers between amorphous silica and largely crystalline hafnia", "design": {"dopant": "Sn", "codopant": "Dy", "share": 50}, "added_cations_1e14_per_cm2": {"Dy": 3.63, "Sn": 3.63}, "method": "Learned potentials made this structure. NEP89 quenched the two films, and PET-MAD relaxed them, and then, with every mass set to 25 u, melted the middle of the stack at 5000 K, held it at 3200 K for 4.5 ps, cooled it to 1400 K in 9 ps and then to 100 K, and relaxed it. r²SCAN in our DFT code at 500 eV (PAW, Γ point, dipole correction) then relaxed it for up to 12 steps, towards 0.12 eV/Å. Atoms tagged 0 stayed where the potentials put them, and those tagged 2 moved as one body. The undoped stacks' and crystalline oxides' values were calculated beforehand in our DFT code, with the same PAW files. A threshold shift is the vacuum step of a blank, which is the same stack with a layer of HfO₂, less this stack's. The learned potential is poor for open 4f shells, so it melted Y in place of Dy, and only the DFT relaxation tells the two apart. There Dy is trivalent, with its 4f electrons held in the core, so their levels are left out of the gap.", "check_against_measurements": "This method missed its check: for six elements, differences between mean shifts were 0.32 V off, where 0.25 was allowed and predicting no change gives 0.44. That supports a large change's direction, and not its size. The other quantities are unchecked. Measured with Dy alone, in other stacks: about −0.25 V from a 1 nm cap, of which an unknown share reached the interface (Van Elshocht et al., Journal of Vacuum Science and Technology B 27, 209, 2009). No measured shift was compared for Sn.", "limits": "There is no silicon channel, gate metal or fixed charge, and the layer was put at the interface by hand. The potentials have no explicit long-range electrostatics. PET-MAD's energies favour large dipoles more than r²SCAN's do, so it probably exaggerates differences between layers. The slab's free faces can set its gap. The melt's height is fixed by an assumed volume for each oxide, which the added thickness mostly repeats.", "note": "This is one small glass. Its step scatters from glass to glass by 0.6 to 1.2 V, depending on the layer, so only the mean of many is a prediction. A state's shares are as our DFT code divides it among the atoms, and another division would give other shares.", "caution": "Some of these results are doubtful; see the notes after them.", "zero_of_the_shifts": "The blank only adds HfO₂ to HfO₂, which should shift nothing, yet its vacuum step lies 0.26 ± 0.05 V from that of the stack with no layer, for an unknown cause. So the zero of these shifts is unsure by about that much, and those from the blank were mostly more negative than the measured ones. This layer's mean shift is negative from the blank and positive from the stack with no layer, so the calculation doesn't show which way it moves a threshold.", "threshold_shift_of_all_cells_V": {"mean": -0.231, "standard_error": 0.069, "cells": 121, "mean_from_the_stack_with_no_layer": 0.03}, "r2SCAN": {"vacuum_step_hafnia_less_silica_eV": -1.998, "slab_gap_eV": 3.437, "highest_filled_state_shares": {"Si": 0.02, "O": 0.96, "Hf": 0.0, "Dy": 0.01, "Sn": 0.01}, "lowest_empty_state_shares": {"Si": 0.01, "O": 0.6, "Hf": 0.08, "Dy": 0.04, "Sn": 0.27}, "threshold_shift_V": 0.75, "largest_force_left_eV_per_angstrom": 1.033, "dopants": {"Dy": {"effective_coordination_number": 4.93, "oxygen_bond_angstrom": 2.258, "share_of_its_oxygens_on_Si": 0.68, "share_of_its_oxygens_on_Hf": 0.42}, "Sn": {"effective_coordination_number": 5.42, "oxygen_bond_angstrom": 2.051, "share_of_its_oxygens_on_Si": 0.42, "share_of_its_oxygens_on_Hf": 0.47}}, "Si_O_Si_bridges": 40, "oxygens_on_one_Si": 16, "O_O_bonds": 0}, "structure_from_the_learned_potentials": {"cell_angstrom": [10.5, 10.5, 29.0], "elements": "Si O O O O O O Si O Si O O Si O Si Si O O O O O O O Si O Si Si Si O Si O O Si O Si O O O Si Si O O O O O O Si Si O O O O O O Si Si O O O O O Si Si O O O O Si O Si O Si Hf O O Hf O O Hf Hf Hf O O Hf O O Hf O O O O O O Hf Hf O O Hf O O O O O O O O Hf O O Hf O O Hf Hf O O Hf O O O O O O Hf O Hf O O O Hf O O O Hf Hf Hf Hf O O O O O Hf Hf O Dy Sn Dy O O Sn O O O O O Sn Dy O O O O O Dy Sn O", "tags": "1110101010101110100110010101011000111110100101100001110011010011010000012111122211122211212122121112111211122212212212112221211112122121212122221111111111111111111111", "positions_angstrom": [[8.622, 2.568, 12.847], [0.794, 0.379, 10.837], [0.921, 4.562, 14.042], [4.388, 4.452, 6.067], [3.061, 9.636, 11.368], [7.135, 4.186, 6.0], [9.452, 8.895, 19.113], [8.097, 5.47, 6.376], [7.044, 2.396, 12.66], [2.338, 1.19, 5.812], [6.076, 1.442, 9.781], [5.652, 2.505, 7.445], [5.502, 7.297, 9.656], [7.012, 6.654, 9.863], [1.758, 3.136, 13.818], [0.326, 8.301, 8.437], [7.18, 9.942, 14.74], [5.387, 7.601, 8.045], [7.51, 8.94, 6.978], [8.502, 8.28, 12.057], [3.53, 7.672, 13.003], [2.685, 3.723, 7.78], [7.8, 0.941, 7.569], [0.571, 1.981, 11.076], [9.202, 10.196, 5.423], [4.642, 2.053, 10.332], [0.176, 9.542, 5.754], [4.23, 4.94, 11.159], [9.549, 5.746, 5.675], [5.69, 10.428, 14.529], [9.958, 6.24, 11.525], [5.148, 8.707, 5.783], [6.307, 1.23, 8.216], [0.181, 9.492, 7.368], [1.585, 9.496, 10.78], [2.128, 9.37, 15.121], [9.648, 8.16, 9.559], [4.438, 6.21, 10.167], [7.357, 5.159, 9.118], [5.132, 10.328, 6.039], [9.212, 1.719, 14.132], [1.743, 5.409, 5.839], [5.978, 4.854, 8.281], [2.737, 5.058, 11.681], [0.517, 6.892, 7.646], [3.446, 1.587, 9.353], [10.079, 1.992, 15.493], [0.481, 6.482, 6.072], [0.49, 7.967, 5.287], [2.345, 2.781, 5.354], [3.814, 0.568, 5.494], [5.297, 8.448, 10.816], [1.627, 8.761, 9.328], [1.436, 2.507, 12.338], [2.765, 4.144, 6.209], [6.256, 7.944, 6.714], [7.758, 4.308, 10.37], [8.849, 4.143, 13.244], [8.501, 5.274, 7.951], [4.434, 1.61, 11.845], [6.557, 0.323, 5.377], [7.849, 10.387, 6.307], [4.285, 8.842, 12.051], [0.703, 8.434, 11.714], [1.267, 0.123, 5.182], [1.059, 2.609, 9.623], [5.297, 0.058, 7.665], [2.272, 2.344, 8.525], [1.971, 1.234, 7.395], [5.749, 4.013, 6.891], [7.004, 6.656, 6.096], [9.732, 7.804, 11.156], [10.069, 2.176, 23.383], [2.353, 2.208, 18.071], [7.327, 4.057, 20.06], [8.555, 4.217, 17.868], [7.254, 0.357, 20.127], [3.671, 3.925, 23.809], [2.228, 7.424, 22.288], [4.819, 5.673, 23.375], [3.155, 7.36, 18.519], [4.588, 7.366, 20.05], [1.701, 7.441, 20.075], [10.067, 5.675, 23.391], [6.069, 5.674, 21.791], [6.111, 0.423, 23.757], [1.04, 2.151, 19.621], [5.35, 6.894, 15.283], [8.919, 7.426, 23.818], [5.014, 0.843, 18.869], [8.922, 0.432, 23.817], [2.067, 0.39, 20.166], [8.92, 3.924, 23.813], [4.817, 9.171, 23.381], [0.74, 9.375, 19.723], [0.818, 9.169, 21.806], [7.428, 4.317, 15.999], [3.369, 3.996, 18.199], [10.238, 3.653, 19.027], [0.862, 3.927, 23.756], [1.978, 5.539, 18.259], [4.705, 9.785, 15.706], [4.298, 8.983, 18.219], [3.346, 9.172, 21.994], [7.14, 7.481, 20.025], [4.527, 5.886, 18.039], [8.603, 0.244, 18.15], [8.598, 2.176, 21.994], [0.862, 0.425, 23.756], [7.484, 7.426, 22.284], [8.037, 6.426, 14.199], [3.67, 7.423, 23.808], [10.069, 9.175, 23.393], [0.648, 5.428, 19.725], [8.597, 9.178, 22.007], [3.343, 5.674, 21.992], [8.464, 7.439, 18.112], [0.825, 2.174, 21.8], [3.34, 3.357, 13.984], [4.844, 3.78, 19.536], [0.817, 5.678, 21.804], [3.349, 2.172, 21.999], [6.111, 3.93, 23.756], [6.273, 2.196, 19.639], [3.671, 0.422, 23.812], [5.852, 9.185, 19.559], [5.351, 1.488, 14.683], [4.466, 3.767, 16.595], [1.658, 9.041, 17.941], [7.485, 0.426, 22.289], [7.03, 5.815, 17.998], [8.596, 5.677, 22.003], [6.11, 7.42, 23.752], [5.862, 5.744, 19.706], [7.482, 3.927, 22.284], [9.462, 5.213, 14.946], [4.817, 2.174, 23.388], [9.437, 8.557, 16.517], [6.071, 2.18, 21.805], [5.363, 4.778, 12.403], [0.861, 7.426, 23.766], [6.072, 9.17, 21.799], [2.233, 3.923, 22.283], [2.234, 0.422, 22.285], [5.101, 9.663, 13.174], [7.699, 5.655, 12.078], [5.139, 2.811, 13.231], [1.419, 6.305, 12.688], [2.651, 7.132, 16.391], [9.381, 5.921, 16.868], [0.884, 8.197, 16.118], [0.148, 7.067, 14.562], [9.738, 0.848, 16.589], [7.743, 2.168, 18.187], [9.384, 6.111, 19.314], [10.14, 0.722, 19.378], [5.729, 5.287, 16.325], [3.496, 0.29, 17.365], [2.056, 3.879, 20.214], [9.512, 2.188, 11.512], [9.725, 3.444, 16.189], [7.164, 9.192, 17.999], [1.144, 2.116, 14.99], [8.587, 8.476, 14.262], [3.791, 8.114, 15.019], [4.563, 3.658, 10.237]]}, "structure_after_r2SCAN": {"cell_angstrom": [10.5, 10.5, 29.0], "elements": "Si O O O O O O Si O Si O O Si O Si Si O O O O O O O Si O Si Si Si O Si O O Si O Si O O O Si Si O O O O O O Si Si O O O O O O Si Si O O O O O Si Si O O O O Si O Si O Si Hf O O Hf O O Hf Hf Hf O O Hf O O Hf O O O O O O Hf Hf O O Hf O O O O O O O O Hf O O Hf O O Hf Hf O O Hf O O O O O O Hf O Hf O O O Hf O O O Hf Hf Hf Hf O O O O O Hf Hf O Dy Sn Dy O O Sn O O O O O Sn Dy O O O O O Dy Sn O", "tags": "1110101010101110100110010101011000111110100101100001110011010011010000012111122211122211212122121112111211122212212212112221211112122121212122221111111111111111111111", "positions_angstrom": [[8.709, 2.665, 12.73], [0.634, 0.339, 10.647], [1.113, 4.346, 13.696], [4.388, 4.452, 6.067], [3.002, 9.802, 11.282], [7.135, 4.186, 6.0], [10.179, 8.928, 18.776], [8.097, 5.47, 6.376], [7.137, 2.406, 12.82], [2.338, 1.19, 5.812], [6.073, 1.359, 9.79], [5.652, 2.505, 7.445], [5.55, 7.297, 9.609], [7.065, 6.698, 9.822], [1.963, 2.936, 13.491], [0.326, 8.301, 8.437], [7.562, 10.0, 14.055], [5.387, 7.601, 8.045], [7.51, 8.94, 6.978], [8.549, 7.922, 12.063], [3.595, 7.578, 12.496], [2.685, 3.723, 7.78], [7.8, 0.941, 7.569], [0.529, 1.954, 10.883], [9.202, 10.196, 5.423], [4.708, 2.061, 10.409], [0.176, 9.542, 5.754], [4.448, 4.844, 11.153], [9.549, 5.746, 5.675], [6.024, 10.225, 14.204], [10.166, 6.136, 11.253], [5.148, 8.707, 5.783], [6.307, 1.23, 8.216], [0.181, 9.492, 7.368], [1.525, 9.524, 10.725], [2.762, 9.279, 14.68], [9.626, 8.201, 9.531], [4.572, 6.206, 10.262], [7.361, 5.175, 9.112], [5.132, 10.328, 6.039], [9.445, 1.798, 13.886], [1.743, 5.409, 5.839], [5.978, 4.854, 8.281], [2.948, 4.762, 11.642], [0.517, 6.892, 7.646], [3.408, 1.675, 9.487], [10.46, 1.794, 15.134], [0.481, 6.482, 6.072], [0.49, 7.967, 5.287], [2.345, 2.781, 5.354], [3.814, 0.568, 5.494], [5.266, 8.616, 10.515], [1.644, 8.685, 9.332], [1.598, 2.364, 12.022], [2.765, 4.144, 6.209], [6.256, 7.944, 6.714], [7.741, 4.381, 10.415], [8.944, 4.253, 13.081], [8.501, 5.274, 7.951], [4.6, 1.737, 11.969], [6.557, 0.323, 5.377], [7.849, 10.387, 6.307], [4.255, 8.903, 11.737], [0.666, 8.468, 11.697], [1.267, 0.123, 5.182], [0.958, 2.615, 9.46], [5.297, 0.058, 7.665], [2.272, 2.344, 8.525], [1.971, 1.234, 7.395], [5.749, 4.013, 6.891], [7.004, 6.656, 6.096], [9.795, 7.688, 11.065], [10.872, 2.044, 22.826], [3.218, 2.262, 17.348], [8.093, 3.957, 19.502], [9.292, 4.0, 17.589], [7.898, 0.21, 19.571], [4.474, 3.793, 23.253], [3.032, 7.291, 21.731], [5.622, 5.541, 22.819], [3.961, 7.295, 17.896], [5.392, 7.14, 19.425], [2.627, 7.332, 19.522], [10.87, 5.543, 22.834], [6.872, 5.542, 21.234], [6.914, 0.291, 23.2], [1.981, 2.103, 18.999], [5.865, 6.716, 14.233], [9.722, 7.294, 23.261], [5.782, 1.063, 17.969], [9.726, 0.3, 23.261], [2.903, 0.313, 19.596], [9.723, 3.792, 23.256], [5.621, 9.039, 22.824], [1.561, 9.305, 19.173], [1.622, 9.036, 21.249], [8.248, 4.149, 15.751], [4.346, 3.961, 17.086], [11.057, 3.61, 18.641], [1.665, 3.795, 23.199], [2.983, 5.353, 17.704], [5.447, 9.267, 15.417], [4.941, 9.067, 17.972], [4.15, 9.04, 21.437], [7.932, 7.338, 19.554], [5.47, 5.943, 17.169], [9.303, 0.079, 17.796], [9.401, 2.044, 21.437], [1.666, 0.293, 23.199], [8.287, 7.293, 21.727], [8.366, 6.42, 14.549], [4.474, 7.291, 23.252], [10.873, 9.043, 22.836], [1.592, 5.332, 19.167], [9.4, 9.045, 21.45], [4.146, 5.542, 21.436], [9.361, 7.291, 17.814], [1.628, 2.042, 21.244], [3.443, 3.253, 13.995], [5.662, 3.763, 18.599], [1.62, 5.546, 21.247], [4.153, 2.04, 21.442], [6.915, 3.798, 23.199], [6.966, 2.094, 19.057], [4.474, 0.289, 23.255], [6.642, 8.942, 19.08], [5.386, 1.133, 14.71], [5.495, 3.942, 15.403], [2.364, 8.803, 17.398], [8.288, 0.294, 21.733], [7.928, 5.788, 17.545], [9.399, 5.544, 21.446], [6.914, 7.288, 23.195], [6.636, 5.594, 19.097], [8.285, 3.795, 21.727], [9.993, 5.026, 14.79], [5.621, 2.042, 22.832], [10.15, 8.369, 16.177], [6.875, 2.048, 21.249], [5.549, 4.734, 12.399], [1.664, 7.294, 23.209], [6.875, 9.038, 21.242], [3.036, 3.791, 21.726], [3.037, 0.29, 21.728], [5.149, 9.531, 12.953], [7.673, 5.723, 12.089], [5.313, 2.867, 13.497], [1.596, 6.173, 12.318], [3.268, 6.93, 15.807], [10.332, 5.683, 16.698], [1.539, 8.052, 15.62], [0.585, 6.912, 14.201], [10.106, 0.507, 16.027], [8.546, 2.036, 17.795], [10.426, 6.324, 19.132], [11.061, 0.683, 18.674], [6.812, 5.563, 15.561], [4.274, 0.244, 16.677], [2.906, 3.759, 19.709], [9.513, 2.282, 11.355], [10.424, 3.208, 15.962], [7.907, 8.991, 17.514], [1.46, 1.759, 14.533], [8.998, 8.48, 14.166], [4.316, 7.916, 14.404], [4.827, 3.644, 10.165]]}, "notes_on_the_results": {"known_limit": "Where our DFT code holds a lanthanide's 4f shell in the core, it uses pslibrary's PAW files with an added f projector. That projector was set by agreement with VASP, so a repeat in VASP isn't wholly independent. "}, "run_times": ["melt and quench of 2 cells with the learned potential PET-MAD, 64 runs (166 atoms): 2,540 to 7,335 s each on 4 vCPUs (AMD EPYC, Intel Xeon).", "r²SCAN relaxation in our DFT code, 127 runs (166 atoms): 110 to 2,167 s each on 16 vCPUs (AMD EPYC, Intel Xeon).", "HSE06 single point in our DFT code, 3 runs (166 atoms): 571 to 743 s each on 16 vCPUs (AMD EPYC)."]}